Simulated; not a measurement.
{"formula": "NdMgSn", "space_group": "I4/mmm", "property": "electric field gradients and quadrupole couplings", "method": {"name": "r²SCAN", "program": "our DFT code", "known_error": "In our tests on 74 crystals, 83 quadrupole couplings of various elements lay typically 10% from the measured ones, and within 25% four times in five, though small ones can be far off."}, "notes": ["The gradients are for atoms at rest. Vzz is the tensor's principal value of largest size. A coupling is the size of eQVzz/h, for the isotope's tabulated quadrupole moment Q (Stone, IAEA, INDC(NDS)-0833, 2021).", "Spin–orbit coupling is left out, which can move the gradients at and beside Sn. In our tests it moved some heavy elements' by next to nothing, and Bi's in Bi₂Se₃ by over half.", "In our tests on five metals of lanthanides with 4f in the core, each relaxed in both codes, our DFT code's and VASP's gradients at atoms other than the lanthanide and Pt differed by up to a quarter, and small ones and their asymmetries by more.", "Any hyperfine field from the 4f moments of Nd is left out.", "The remaining notes are on the crystal's structure and ground state.", "Nd is calculated as trivalent, with its 4f electrons held in the core, so their moment and levels are left out. Its PAW file is pslibrary's, regenerated with an added f projector that was set by agreement with VASP.", "The ground state's values with spin–orbit coupling are our DFT code's without it, plus the changes that VASP finds in r²SCAN, since our DFT code can't add it with our PAW files that hold 4f electrons in the core."], "caution": "Some of these results are doubtful; see the notes after them.", "structure": {"cell": {"a": 4.501, "c": 16.217}, "sites": [["Nd", "4e", 0, 0, 0.1649], ["Mg", "4c", 0, 0.5, 0], ["Sn", "4e", 0, 0, 0.3669]], "relaxed_in": "r²SCAN", "starting_structure": "a calculated one from the Materials Project"}, "values": {"sites": {"Nd": {"Vzz_1e21_V_per_m2": null}, "Mg": {"Vzz_1e21_V_per_m2": 0.39, "asymmetry": 0.89, "Vzz_axis": "at right angles to c", "isotope": "25Mg", "quadrupole_coupling_size_MHz": 1.9, "highest_NQR_line_MHz": 0.511}, "Sn": {"Vzz_1e21_V_per_m2": 6.89, "asymmetry": 0.0}}}, "ground_state": {"method": "r²SCAN", "program": "our DFT code", "energy_above_hull_meV_per_atom": 0, "magnetic_order_without_4f_moments": "none"}, "notes_on_the_results": {"notes": ["In 10²¹ V/m², Vzz comes out as +4.34 (asymmetry 0.00) at Nd. That isn't given as a value, since the 4f electrons are frozen as a round shell, which leaves out their own gradient.", "At Sn, a coarser mesh of k-points may change the gradient by up to a quarter, or by 0.04 × 10²¹ V/m² where it is small.", "Where the asymmetry is near 1, Vzz's sign and axis say little.", "The remaining notes are on the crystal's structure and ground state.", "Learned potentials relaxed some other structures of this formula and put them higher, and DFT didn't calculate them, so one may still be lower."]}, "run_times": {"this_property": ["Our DFT code, r²SCAN single point with electric field gradients (6 atoms, 2,700 k-points): 8 s on 16 vCPUs (AMD EPYC).", "Our DFT code, r²SCAN single point with electric field gradients (6 atoms, 1,125 k-points): 17 s on 4 vCPUs (AMD EPYC).", "Together these used 3.3 vCPU-minutes."]}}